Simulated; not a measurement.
{"formula": "CuIn2Se3S", "space_group": "P1", "property": "orbital make-up of the electronic states", "method": {"name": "r²SCAN+rVV10, with Löwdin's projections of the states", "program": "our DFT code", "known_error": "In our tests on 61 crystals, our DFT code and VASP agreed within 0.05 eV on a centre and 1 point on a share nine times in ten, but another choice of orbitals often changes a share by 10 to 60% of itself, and typically moves a centre by 0.1 eV, or by 0.3 for an early metal's d and 0.7 for a metal's p."}, "notes": ["Our DFT code projects the states on free atoms' orbitals, made orthogonal by Löwdin's method, and our own script averages over energy, so counts and shares are approximate.", "A shell's centre is the mean energy of the middle 80% of its filled states, over all its element's atoms, and its marks are the means around their 10% and 90% points. Its count includes its share of the bonds, so a formally empty shell has one too.", "Energies are from the Fermi level, and states are counted down to −12 eV, or −17 for In 5s, In 5p, Se 4p and S 3p. A shell may have gaps between its marks, so its centre is a mean and needn't be a level. Weight in a distant band can pull a mark far out, and the centre too.", "Densities of states are of both spins, and are converged to about 5%, except beside narrow peaks and in dips. Those at the Fermi level are averaged over about 0.1 eV, so beside a steep edge they take in its tail.", "The rest of the states lies in shells that aren't named, such as most elements' outer s, or in no orbital, as between the atoms. Most metals' empty p shells aren't projected on, so their neighbours' counts and shares take in part of that weight.", "These states are calculated without spin–orbit coupling, which would split In 5p and Se 4p."], "values": {"filled_shells": {"Cu 3d": {"electrons_per_atom": 9.6, "centre_eV": -2.04, "lower_mark_eV": -3.3, "upper_mark_eV": -0.5}, "In 5s": {"electrons_per_atom": 1.0, "centre_eV": -6.06, "lower_mark_eV": -12.8, "upper_mark_eV": -3.0}, "In 5p": {"electrons_per_atom": 1.6, "centre_eV": null, "lower_mark_eV": null, "upper_mark_eV": -1.2}, "Se 4p": {"electrons_per_atom": 4.5, "centre_eV": -2.5, "lower_mark_eV": -5.0, "upper_mark_eV": -0.4}, "S 3p": {"electrons_per_atom": 4.7, "centre_eV": -2.79, "lower_mark_eV": -5.3, "upper_mark_eV": -0.6}}, "states_at_the_fermi_level_per_eV_per_atom": 0.73, "mean_states_per_eV_per_atom_in_ranges_from_the_fermi_level": {"−1.5 to 0 eV": 0.82, "−0.3 to 0 eV": 0.97, "0 to 0.3 eV": 0.43, "0 to 1.5 eV": 0.096}, "shares_at_the_fermi_level_percent": {"Se 4p": 56, "Cu 3d": 26, "S 3p": 12, "In 5p": 2, "In 5s": 1, "the rest": 3}, "states_at_the_fermi_level_per_eV_per_atom_of_its_element": {"Cu 3d": 1.31, "In 5s": 0.014, "In 5p": 0.063, "Se 4p": 0.96, "S 3p": 0.59}}, "structure": {"cell": {"a": 5.543, "b": 5.551, "c": 6.858, "alpha": 66.82, "beta": 66.46, "gamma": 89.8}, "sites": [["Cu", "1a", 0, 0, 0], ["In", "1a", 0.5098, 0.4853, 0.0044], ["In", "1a", 0.7593, 0.2386, 0.5127], ["Se", "1a", 0.1411, 0.06, 0.2678], ["Se", "1a", 0.3426, 0.8582, 0.7431], ["Se", "1a", 0.6158, 0.6538, 0.2698], ["S", "1a", 0.9146, 0.3668, 0.7573]], "relaxed_in": "r²SCAN+rVV10", "starting_structure": "a calculated one from the Open Quantum Materials Database"}, "ground_state": {"method": "r²SCAN+rVV10", "program": "our DFT code", "energy_above_hull_meV_per_atom": 70, "magnetic_order": "none"}, "notes_on_the_results": {"notes": ["Part of In 5p lies far down, among the s bands, which pull its lower mark down to −12.8 eV, and can pull its centre too, which comes out at −5.37 eV, so neither is given as a value.", "Within 1.5 eV of the Fermi level the density of states, per eV and atom and averaged over about 0.1 eV, is highest (1.21) at the lower end of that range. Within 1.5 eV of the Fermi level it is lowest (0.000) at +1.05 eV."]}, "run_times": {"this_property": ["Our DFT code, r²SCAN+rVV10 single point with density of states (7 atoms, 294 k-points, 2,028-point k-mesh for the density of states): 1.9 min on 16 vCPUs (AMD EPYC)."]}}